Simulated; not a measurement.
{"series": "Knocking O off fluorinated α-Al₂O₃(0001), with 15.3 bridging F per nm², from atom 70", "what_changes": "the kick's angle from the normal, at one azimuth", "about": "These values are gathered from the members' own records, and the series may have further members that aren't given here. A pair of members is compared in the methods that have both. The methods disagree on it if two put it in opposite orders, each by more than any stated margin, and it's otherwise too close to tell if one is within that margin. Signs are counted likewise. A percentage is null where the mean size is within the margin. Agreement between methods doesn't show that they're right.", "quantities": [{"quantity": "the least kick that takes it off, in eV", "methods_and_checks": ["Molecular dynamics in r²SCAN in VASP, on few k-points, with each threshold found to within 3%. Where surfaces are compared, each has one site, chosen for its few bonds to the host, and beside a foreign atom if any is. It needn't be the easiest site. A group's atoms all get the same velocity, and the threshold for a recoil of just one of them could be quite different. A sample was searched again in other functionals. Three thresholds in r²SCAN were checked against electron-beam damage. A threshold's largest part is the energy to free an atom, which was checked by 24 elements' cohesive energies, without zero-point or spin–orbit terms. In r²SCAN those are a mean of 0.36 eV (6%) off, and the differences between elements 0.51 eV (25%), of which 94% have the right sign. The three thresholds meet the marks that were set beforehand, and those differences miss theirs, of 20%. Neither check has a surface of this sort, so it's unchecked."], "members": [{"member": "0°", "note": "It probably has to squeeze past another atom.", "r²SCAN": 22.6}, {"member": "25°", "note": "It probably has to squeeze past another atom.", "r²SCAN": 20.0}, {"member": "50°", "note": "Its own record lists doubts.", "r²SCAN": 26.9}]}, {"quantity": "the frozen removal energy, in eV", "methods_and_checks": ["In VASP, on few k-points. The energy to take the kicked atoms far away with every atom frozen, theirs and the slab's, as single points on the r²SCAN structure. The slab and the free atoms are each neutral, and each the lowest that a few starting spins led to. The other methods start from r²SCAN's electronic states, and only rVV10 has long-range dispersion. Nothing relaxes, so it's more than a desorption energy. It can't be measured."], "members": [{"member": "0°", "r²SCAN": 10.41, "r²SCAN+rVV10": 10.53, "PBEsol": 10.42, "RPBE": 9.33, "HSE06": 9.94}, {"member": "25°", "r²SCAN": 10.41, "r²SCAN+rVV10": 10.53, "PBEsol": 10.42, "RPBE": 9.33, "HSE06": 9.94}, {"member": "50°", "note": "Its own record lists doubts.", "r²SCAN": 10.41, "r²SCAN+rVV10": 10.53, "PBEsol": 10.42, "RPBE": 9.33, "HSE06": 9.94}], "agreement": {"margin": 0.1, "all methods": {"on_each_member's_sign": {"agree": 3, "disagree": 0}, "on_each_pair's_order": {"agree": 0, "disagree": 0, "too_close_to_tell": 3}}, "r²SCAN+rVV10 against r²SCAN": {"on_each_member's_sign": {"agree": 3, "disagree": 0}, "on_each_pair's_order": {"agree": 0, "disagree": 0, "too_close_to_tell": 3}, "mean_difference": 0.12, "mean_absolute_difference_as_percent_of_the_mean_size": 1.2, "mean_absolute_difference_in_changes_between_members_as_percent_of_their_mean_size": null}, "PBEsol against r²SCAN": {"on_each_member's_sign": {"agree": 3, "disagree": 0}, "on_each_pair's_order": {"agree": 0, "disagree": 0, "too_close_to_tell": 3}, "mean_difference": 0.01, "mean_absolute_difference_as_percent_of_the_mean_size": 0.1, "mean_absolute_difference_in_changes_between_members_as_percent_of_their_mean_size": null}, "RPBE against r²SCAN": {"on_each_member's_sign": {"agree": 3, "disagree": 0}, "on_each_pair's_order": {"agree": 0, "disagree": 0, "too_close_to_tell": 3}, "mean_difference": -1.08, "mean_absolute_difference_as_percent_of_the_mean_size": 10.4, "mean_absolute_difference_in_changes_between_members_as_percent_of_their_mean_size": null}, "HSE06 against r²SCAN": {"on_each_member's_sign": {"agree": 3, "disagree": 0}, "on_each_pair's_order": {"agree": 0, "disagree": 0, "too_close_to_tell": 3}, "mean_difference": -0.47, "mean_absolute_difference_as_percent_of_the_mean_size": 4.5, "mean_absolute_difference_in_changes_between_members_as_percent_of_their_mean_size": null}}}]}